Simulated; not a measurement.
{"formula": "SrLaI2Br2", "space_group": "C2/c", "property": "electric field gradients and quadrupole couplings", "method": {"name": "r²SCAN+rVV10", "program": "dft", "known_error": "These runs use's own PAW data, which differ from the ground state's."}, "notes": ["The gradients are for atoms at rest. Vzz is the tensor's principal value of largest size. A coupling is the size of eQVzz/h, for the isotope's tabulated quadrupole moment Q (Stone, IAEA, INDC(NDS)-0833, 2021).", "Spin–orbit coupling is left out, which can move the gradients at and beside I. In our tests it moved some heavy elements' by next to nothing, and Bi's in Bi₂Se₃ by over half."], "caution": "Some of these results are doubtful; see the notes after them.", "structure": {"cell": {"a": 9.943, "b": 14.482, "c": 7.191, "beta": 125.92}, "sites": [["Sr", "4e", 0, 0.1241, 0.25], ["La", "4e", 0, 0.5, 0.25], ["I", "8f", 0.1249, 0.3161, 0.6037], ["Br", "8f", 0.1948, 0.0552, 0.756]], "relaxed_in": "r²SCAN+rVV10", "starting_structure": "a calculated one, made by putting other elements into a structure from the Materials Project or the Crystallography Open Database and relaxing it with the learned potential PET-OMat"}, "values": {"sites": {"Sr": {"Vzz_1e21_V_per_m2": -1.72, "asymmetry": 0.47, "isotope": "87Sr", "quadrupole_coupling_size_MHz": 12.7, "highest_NQR_line_MHz": 2.08}, "La": {"Vzz_1e21_V_per_m2": -8.61, "asymmetry": 0.39, "isotope": "139La", "quadrupole_coupling_size_MHz": 42.9, "highest_NQR_line_MHz": 9.05}, "I": {"Vzz_1e21_V_per_m2": 6.88, "asymmetry": 0.29, "isotope": "127I", "quadrupole_coupling_size_MHz": 115, "highest_NQR_line_MHz": 33.8}, "Br": {"Vzz_1e21_V_per_m2": -8.52, "asymmetry": 0.46, "Vzz_axis": "at 87° to its shortest bond (to Sr)", "isotope": "79Br", "quadrupole_coupling_size_MHz": 63.6, "highest_NQR_line_MHz": 32.9}}}, "ground_state": {"method": "r²SCAN+rVV10", "program": "dft", "energy_above_hull_meV_per_atom": 5, "magnetic_order": "none"}, "notes_on_the_results": {"notes": ["By Löwdin's projections in the DFT code, Br's p orbital along the axis of Vzz holds 1.85 electrons, and the two across it 1.77 each on average. These counts move charge from anions to cations, so they compare only between sites with like neighbours, and to about 0.03 electron. In our tests an imbalance of under 0.2 electron followed the gradient poorly.", "At Sr, La and I, a coarser mesh of k-points may change the gradient by up to a quarter, or by 0.04 × 10²¹ V/m² where it is small.", "The remaining notes are on the crystal's structure and ground state.", "The ground state's bands, in r²SCAN+rVV10, touch or overlap only slightly, and that functional can close a real gap."]}, "run_times": {"this_property": ["r²SCAN+rVV10 single point with electric field gradients (12 atoms, 480 k-points): 3.3 min on 4 vCPUs (Intel Xeon).", "r²SCAN+rVV10 single point with electric field gradients on a coarser k-mesh as a check (12 atoms, 224 k-points): 42 s on 4 vCPUs (Intel Xeon).", "r²SCAN+rVV10 single point (12 atoms, 224 k-points): 40 s on 16 vCPUs (Intel Xeon).", "Together these used 27 vCPU-minutes."]}}